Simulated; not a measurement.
{"formula": "Ba3Ga2Ge2", "space_group": "C2/m", "property": "electric field gradients and quadrupole couplings", "method": {"name": "r²SCAN", "program": "dft", "known_error": "In our tests on 74 crystals, 83 quadrupole couplings of various elements lay typically 10% from the measured ones, and within 25% four times in five, though small ones can be far off."}, "notes": ["The gradients are for atoms at rest. Vzz is the tensor's principal value of largest size. A coupling is the size of eQVzz/h, for the isotope's tabulated quadrupole moment Q (Stone, IAEA, INDC(NDS)-0833, 2021). A site's number counts its element's sites in the structure's order."], "caution": "Some of these results are doubtful; see the notes after them.", "structure": {"cell": {"a": 12.422, "b": 4.785, "c": 8.187, "beta": 115.17}, "sites": [["Ba", "2a", 0, 0, 0], ["Ba", "4i", 0.177, 0, 0.6129], ["Ga", "4i", 0.2972, 0, 0.0738], ["Ge", "4i", 0.4965, 0, 0.6621]], "relaxed_in": "r²SCAN", "starting_structure": "a calculated one from the Alexandria database"}, "values": {"sites": {"Ba1": {"Vzz_1e21_V_per_m2": -7.51, "asymmetry": 0.05, "isotope": "137Ba", "quadrupole_coupling_size_MHz": 42.9, "highest_NQR_line_MHz": 21.4}, "Ba2": {"Vzz_1e21_V_per_m2": -10.3, "asymmetry": 1.0, "isotope": "137Ba", "quadrupole_coupling_size_MHz": 58.5, "highest_NQR_line_MHz": 33.8}, "Ga": {"Vzz_1e21_V_per_m2": -2.73, "asymmetry": 0.19, "Vzz_axis": "at 17° to its shortest bond (to Ge)", "isotope": "69Ga", "quadrupole_coupling_size_MHz": 11.3, "highest_NQR_line_MHz": 5.68}, "Ge": {"Vzz_1e21_V_per_m2": 10.7, "asymmetry": 0.9, "isotope": "73Ge", "quadrupole_coupling_size_MHz": 50.5, "highest_NQR_line_MHz": 7.83}}}, "ground_state": {"method": "r²SCAN", "program": "dft", "energy_above_hull_meV_per_atom": 84, "magnetic_order": "none"}, "notes_on_the_results": {"notes": ["By Löwdin's projections, Ga's p orbital along the axis of Vzz holds 0.70 electrons, and the two across it 0.74 each on average. These counts move charge from anions to cations, so they compare only between sites with like neighbours, and to about 0.03 electron. In our tests an imbalance of under 0.2 electron followed the gradient poorly.", "At Ba1, Ba2 and Ge, a coarser mesh of k-points may change the gradient by up to a quarter, or by 0.04 × 10²¹ V/m² where it is small.", "Where the asymmetry is near 1, Vzz's sign and axis say little.", "The remaining notes are on the crystal's structure and ground state.", "The crystal lies 84 meV per atom above another structure of this formula, one built by analogy with a form of Ba₃Al₂Ge₂, in space group Immm."]}, "run_times": {"this_property": ["r²SCAN single point with electric field gradients, 2 runs (7 atoms): 21 s (864 k-points) and 55 s (1,920 k-points) on 16 vCPUs (Intel Xeon).", "r²SCAN single point (7 atoms, 450 k-points): 21 s on 16 vCPUs (Intel Xeon).", "Together these used 26 vCPU-minutes."]}}